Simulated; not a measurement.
{"formula": "Ba(AsF6)2", "space_group": "P1", "property": "piezoelectric response", "method": {"name": "r²SCAN+rVV10, from the Berry phases and stresses of strained cells, the Born charges and the vibrations at Γ, at 0 K, with the response to a field in r²SCAN", "program": "dft", "known_error": "In our tests of r²SCAN on three crystals like wurtzite, d₃₃ was 2 to 20% from the measured one, and a soft crystal's coefficients, or those whose electrons' and atoms' parts largely cancel, can be much further off."}, "notes": ["The coefficients are the independent ones of one domain, in Voigt's notation, with x along a and y in the plane of a and b. e is for a held strain, and d for a free crystal. Both change sign in the inverted crystal.", "The remaining notes are on the crystal's structure and ground state.", "The gap of a halide in r²SCAN+rVV10 is typically 25 to 35% too narrow, by our tests."], "caution": "Some of these results are doubtful; see the notes after them.", "values": {"largest_longitudinal_e_C_per_m2": 0.13, "largest_longitudinal_d_pC_per_N": null, "largest_shear_d_pC_per_N": null, "size_of_hydrostatic_d_pC_per_N": 1.2, "largest_longitudinal_g_mV_m_per_N": null, "largest_thickness_coupling_k2_percent": 0.9, "largest_shear_thickness_coupling_k2_percent": null, "largest_clamped_film_e31f_C_per_m2": 0.14, "largest_harvesting_figure_GPa": 0.44, "e_C_per_m2": {"e11": -0.02, "e12": 0.01, "e13": -0.04, "e14": -0.01, "e15": 0.05, "e16": -0.07, "e21": -0.06, "e22": 0.13, "e23": 0.0, "e24": -0.01, "e25": -0.02, "e26": 0.0, "e31": 0.02, "e32": -0.01, "e33": 0.03, "e34": 0.0, "e35": -0.03, "e36": 0.0}, "d_pC_per_N": null}, "structure": {"cell": {"a": 4.907, "b": 5.307, "c": 9.556, "alpha": 76.6, "beta": 74.54, "gamma": 62.52}, "sites": [["Ba", "1a", 0, 0, 0], ["As", "1a", 0.4859, 0.5433, 0.2646], ["As", "1a", 0.9002, 0.6747, 0.7371], ["F", "1a", 0.0508, 0.512, 0.9065], ["F", "1a", 0.1001, 0.8836, 0.7138], ["F", "1a", 0.0845, 0.7476, 0.2861], ["F", "1a", 0.2105, 0.407, 0.652], ["F", "1a", 0.4546, 0.4612, 0.0965], ["F", "1a", 0.4509, 0.2412, 0.3538], ["F", "1a", 0.5191, 0.8523, 0.1496], ["F", "1a", 0.5228, 0.6446, 0.4104], ["F", "1a", 0.5892, 0.9331, 0.8489], ["F", "1a", 0.6913, 0.4653, 0.7942], ["F", "1a", 0.7356, 0.8453, 0.5885], ["F", "1a", 0.8889, 0.3548, 0.2093]], "relaxed_in": "r²SCAN+rVV10", "starting_structure": "a guess, made by putting other elements into another crystal's structure, and relaxing or resizing it with learned potentials"}, "ground_state": {"method": "r²SCAN+rVV10", "program": "dft", "energy_above_hull_meV_per_atom": 0, "magnetic_order": "none"}, "notes_on_the_results": {"notes": ["Elastic constants, with the atoms free and no field: C₁₁ = 36.0, C₁₂ = 15.5, C₁₃ = 10.8, C₂₂ = 40.9, C₂₃ = 8.7, C₃₃ = 32.0, C₄₄ = 5.2, C₅₅ = 5.9 and C₆₆ = 9.0 GPa, among others.", "The longitudinal e is largest in size along (x, y, z) = (0.00, −1.00, 0.08), at −0.13 C/m². Of that, +0.07 comes from the electrons with the atoms held, and −0.20 from the atoms' shifts, to which the vibration at 85 cm⁻¹ (70% F and 22% Ba, by kinetic energy) gives −0.16.", "A plate's most nearly longitudinal thickness vibration has a coupling k² of up to 0.9%, with the plate's normal along (x, y, z) = (0.02, 0.99, −0.16). Along it, the static permittivity with the cell held is 4.9, and the stiffness against stretching is 40 GPa. A shear thickness vibration's k² is too unsure to count as a result, since a small error in the forces would change it by more than a quarter.", "In a film that its substrate holds in the plane, the transverse coefficient e₃₁,f, which is the charge on its faces for a stretch in the plane, is up to 0.14 C/m² in size, with the film's normal along (x, y, z) = (−0.88, −0.40, 0.26). With that normal, e₃₁,f is −0.14 C/m² for a stretch along (x, y, z) = (−0.47, 0.85, −0.25), against 0.00 for one across that. Of the −0.14, +0.05 comes from the electrons with the atoms held, and −0.19 from the atoms' shifts, to which the vibration at 50 cm⁻¹ (58% F, 28% As and 15% Ba, by kinetic energy) gives −0.15. The harvesting figure e₃₁,f²/ε is up to 0.44 GPa, with the normal along (x, y, z) = (−0.87, −0.40, 0.28), where the film's relative permittivity is 4.9.", "The strain coefficients d are too unsure to count one by one, since together they would change by more than a quarter with C₁₁, C₂₂, … C₆₆ each 1 GPa stiffer and the vibrations stiffer by their likely error. Most of that change comes from the vibrations, the lowest of which is at 42 cm⁻¹. So stiffened, the largest longitudinal d would be 4.5 pC/N, a plate's largest voltage coefficient g would be 111 mV m/N and the largest shear coefficient would be 9.7 pC/N. The hydrostatic coefficient, which is the polarisation that an equal pressure on all sides gives, is less sensitive, and is 1.2 pC/N in size.", "Those oversensitive figures came out as follows: the shear k² 2.2%, the largest longitudinal d 7.8 pC/N, a plate's largest g 188.3 mV m/N and the largest shear coefficient 17.7 pC/N."]}, "run_times": {"this_property": ["r²SCAN+rVV10 finite-difference Γ-point phonons with their ground state (15 atoms, 60 k-points): 3.5 min on 16 vCPUs (AMD EPYC).", "r²SCAN DFPT permittivity and Born charges with their ground state (15 atoms, 60 k-points, further k-points of its own for the field's response): 15 s on 16 vCPUs (AMD EPYC).", "r²SCAN+rVV10 single point with Berry-phase polarisation, 13 runs (15 atoms, 75 k-points): 8 to 12 s each on 16 vCPUs (AMD EPYC), summing to 2.1 min.", "Together these used 93 vCPU-minutes."]}}